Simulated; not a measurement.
{"formula": "C10H15N3O8", "space_group": "P1", "property": "band gap under pressure", "method": {"name": "r²SCAN+rVV10, from cells of slightly less and more volume with the shape and atoms relaxed, at 0 K", "program": "dft", "known_error": "In our tests of r²SCAN on nine mostly stiff crystals without moments, the gap's dE/d ln V was on average 1.0 eV from the measured one and its dE/dP 7 meV per GPa, though a soft crystal's error per GPa can be many times that."}, "notes": ["Its molecules, chains or layers are only weakly bound to one another, so the modulus, and any slope per GPa, is rough.", "The remaining notes are on the crystal's structure and ground state.", "In a crystal of molecules, the gap in r²SCAN+rVV10 was typically 35 to 45% narrower than by G₀W₀ in our tests."], "caution": "Some of these results are doubtful; see the notes after them.", "structure": {"cell": {"a": 5.199, "b": 7.636, "c": 8.178, "alpha": 71.05, "beta": 76.94, "gamma": 80.51}, "sites": [["C", "1a", 0, 0, 0], ["C", "1a", 0.0265, 0.0727, 0.1501], ["C", "1a", 0.5199, 0.4144, 0.2788], ["C", "1a", 0.5498, 0.1104, 0.333], ["C", "1a", 0.7328, 0.3396, 0.6309], ["C", "1a", 0.7794, 0.1713, 0.2237], ["C", "1a", 0.7991, 0.5409, 0.5776], ["C", "1a", 0.8457, 0.5731, 0.7451], ["C", "1a", 0.8764, 0.815, 0.0774], ["C", "1a", 0.9456, 0.7633, 0.6931], ["H", "1a", 0.0984, 0.9558, 0.2541], ["H", "1a", 0.1791, 0.1695, 0.0983], ["H", "1a", 0.2019, 0.4385, 0.765], ["H", "1a", 0.2072, 0.2642, 0.4451], ["H", "1a", 0.2663, 0.9039, 0.8079], ["H", "1a", 0.3486, 0.0989, 0.8276], ["H", "1a", 0.4, 0.8972, 0.9794], ["H", "1a", 0.4517, 0.5562, 0.2756], ["H", "1a", 0.4877, 0.9726, 0.3921], ["H", "1a", 0.6251, 0.6331, 0.5359], ["H", "1a", 0.6542, 0.5729, 0.8346], ["H", "1a", 0.8235, 1.0296, 0.6306], ["H", "1a", 0.8896, 0.4544, 0.1219], ["H", "1a", 0.8795, 0.1023, 0.9135], ["H", "1a", 0.9983, 0.5945, 0.3326], ["O", "1a", 0.0201, 0.4324, 0.8319], ["O", "1a", 0.0355, 0.6688, 0.0993], ["O", "1a", 0.0317, 0.5775, 0.4502], ["O", "1a", 0.1802, 0.784, 0.6729], ["O", "1a", 0.516, 0.3019, 0.731], ["O", "1a", 0.6291, 0.8231, 0.1219], ["O", "1a", 0.7541, 0.8993, 0.6714], ["O", "1a", 0.9035, 0.2226, 0.5753], ["N", "1a", 0.2694, 0.9732, 0.8966], ["N", "1a", 0.3931, 0.2637, 0.3644], ["N", "1a", 0.7523, 0.3613, 0.1924]], "relaxed_in": "r²SCAN+rVV10", "starting_structure": "a measured one from the Crystallography Open Database"}, "values": {"gap_slope_with_pressure_meV_per_GPa": -29.5, "gap_slope_with_log_volume_eV": 0.51, "least_direct_gap_slope_with_log_volume_eV": 0.51, "hydrostatic_bulk_modulus_GPa": 17.3}, "ground_state": {"method": "r²SCAN+rVV10", "program": "dft", "energy_above_hull_meV_per_atom": 161, "band_gap_eV": 4.68, "magnetic_order": "none"}, "notes_on_the_results": {"notes": ["With 2% less and more volume (steps of 0.02 in ln V), and the shape and atoms relaxed, the pressure changes by +0.37 and −0.32 GPa, which is a bulk modulus of 17.3 GPa. Each 1% of volume changes a by 0.59%, b by −0.06% and c by 0.55%, and the angles too.", "The r²SCAN+rVV10 gap changes by −10 meV when squeezed and by +10 meV when stretched, so dE/d ln V is 0.51 eV and dE/dP is −29.5 meV per GPa.", "The gap stays direct, so the least direct gap has nearly the same slope.", "A slope of under 1 eV in the volume is within the method's error, so even its sign is unsure.", "The remaining notes are on the crystal's structure and ground state.", "Its volume ends 6% smaller than in the measured structure from which it began. The calculation leaves out thermal and zero-point expansion."]}, "run_times": {"this_property": ["r²SCAN+rVV10 relaxation in a fixed cell, 9 runs (36 atoms, 140 k-points): from 19 s (1 step) to 2.4 min (9 steps) on 16 vCPUs, summing to 14 min.", "r²SCAN+rVV10 single point with band energies, 3 runs (36 atoms, 36 k-points, bands at 84 k-points): 21 to 27 s each on 16 vCPUs (Intel Xeon), summing to 74 s.", "Together these used 4.0 vCPU-hours."]}}